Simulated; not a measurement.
{"formula": "HfPdAuZn", "space_group": "F-43m", "property": "relaxed structure and formation energy", "method": {"name": "r²SCAN", "program": "our DFT code", "known_error": "On alloys and other crystals with few anions or none in our tests, it missed measured formation enthalpies by 0.05 eV per atom and volumes by 1.5% on average. Its competing phases and elements may have used any of our builds. Put on one zero, their energies agreed within 0.13 meV per atom in nine of ten, but about one magnetic run in fifty ended in another state."}, "notes": ["A learned potential took the relaxation's first steps, and DFT finished it. No distortion of lower symmetry was looked for, except any that an order of spins or orbitals brings, so the crystal may be unstable against one.", "The values with spin–orbit coupling rest on a further run, with no atom moved. All the others leave it out. In our tests on six compounds, our DFT code and VASP differed by 0.01 eV per atom on average in the coupling's effect on the formation energy.", "The hull is built from a list of measured and predicted phases of these elements, in the same method. Most of those were relaxed by a learned potential and then loosely by DFT, which in a few left the potential's cell as it was.", "In our tests the cohesive energies of 22 transition metals missed by 0.4 eV per atom on average, and a compound carries its elements' errors in proportion.", "The states at the Fermi level are averaged over about 0.1 eV.", "Our list of phases has no other structure of this formula, so none was compared."], "structure": {"cell": {"a": 6.447}, "sites": [["Hf", "4a", 0, 0, 0], ["Pd", "4c", 0.25, 0.25, 0.25], ["Au", "4d", 0.75, 0.75, 0.75], ["Zn", "4b", 0.5, 0.5, 0.5]], "relaxed_in": "r²SCAN", "before_relaxation": {"source": "a calculated one from the Alexandria database", "space_group": "F-43m", "cell": {"a": 6.499}, "sites": [["Hf", "4a", 0, 0, 0], ["Pd", "4c", 0.25, 0.25, 0.25], ["Au", "4d", 0.75, 0.75, 0.75], ["Zn", "4b", 0.5, 0.5, 0.5]]}}, "values": {"formation_energy_eV_per_atom": -0.558, "energy_above_hull_meV_per_atom": 78, "cohesive_energy_eV_per_atom": 4.4, "band_gap_eV": 0.0, "states_at_fermi_level_per_eV_per_atom": 0.49, "unenhanced_sommerfeld_coefficient_mJ_per_K2_per_mol_of_atoms": 1.15, "density_g_per_cm3": 13.57, "volume_Å3_per_atom": 16.75, "magnetic_order": "none", "formation_energy_with_spin_orbit_eV_per_atom": -0.574, "band_gap_with_spin_orbit_eV": 0.0, "states_at_fermi_level_with_spin_orbit_per_eV_per_atom": 0.49, "dimensions_of_bonding": 3, "is_polar": false, "nearest_neighbours_Å": {"Hf–Au": 2.79, "Hf–Pd": 2.79, "Pd–Zn": 2.79}, "neighbours": {"Hf": "4 Pd at 2.79 Å, 4 Au at 2.79 Å and 6 Zn at 3.22 Å", "Pd": "4 Zn at 2.79 Å, 4 Hf at 2.79 Å and 6 Au at 3.22 Å", "Au": "4 Hf at 2.79 Å, 4 Zn at 2.79 Å and 6 Pd at 3.22 Å", "Zn": "4 Pd at 2.79 Å, 4 Au at 2.79 Å and 6 Hf at 3.22 Å"}, "lowest_mixture_of_other_formulas": [{"formula": "HfPdAu", "space_group": "I4mm", "share_of_atoms": 0.562, "formation_energy_eV_per_atom": -0.807, "structure_is_from": "OQMD"}, {"formula": "PdZn3", "space_group": "I4/mmm", "share_of_atoms": 0.25, "formation_energy_eV_per_atom": -0.376, "structure_is_from": "the Materials Project"}, {"formula": "HfAuZn", "space_group": "P-62m", "share_of_atoms": 0.188, "formation_energy_eV_per_atom": -0.469, "structure_is_from": "OQMD"}], "energy_above_that_mixture_meV_per_atom": 78}, "notes_on_the_results": {"notes": ["The formation energy is relative to hcp Hf, fcc Pd (ferromagnetic in r²SCAN, unlike the real metal; the moments lower that metal by about 10 meV per Pd atom), fcc Au and hcp Zn.", "No lower state came from starting with parallel or opposed spins."]}, "run_times": {"relaxation_and_ground_state": ["The learned potential PET-MAD, first guess at the structure, which DFT may not use (4 atoms): 10 s on 4 vCPUs (Intel Xeon).", "Our DFT code, r²SCAN single point, 7 runs: from 7 s (4 atoms, 8×8×8 k-mesh, spin-polarised, light settings) to 56 s (8 atoms, 256 k-points, spin-polarised, light settings) on 4 vCPUs, summing to 2.1 min.", "Our DFT code, r²SCAN relaxation, 2 runs (4 atoms): 12 s (8×8×8 k-mesh, 5 steps) and 36 s (15×15×15 k-mesh, 4 steps) on 4 vCPUs (Intel Xeon).", "Our DFT code, r²SCAN single point with band energies (4 atoms, 9×9×9 k-mesh, bands at 132 k-points): 16 s on 4 vCPUs (Intel Xeon).", "Our DFT code, r²SCAN single point with density of states (4 atoms, 13×13×13 k-mesh): 21 s on 4 vCPUs (Intel Xeon).", "Our DFT code, r²SCAN+SOC single point with density of states (4 atoms, 13×13×13 k-mesh): 17 s on 16 vCPUs (Intel Xeon).", "Together these used 19 vCPU-minutes."]}}